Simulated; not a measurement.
{"formula": "Cs2SrU3Se8", "space_group": "R3m", "property": "magnetic ordering temperature, exchange couplings and magnons", "method": {"name": "r²SCAN+rVV10 fit to collinear orders' energies, with a classical Monte Carlo", "program": "The DFT code and UppASD 6.0.2", "known_error": "Our tests had too few crystals with such spins to give its error."}, "notes": ["These values belong to the calculated collinear order, which may well not be the real one, and another order would have others.", "The couplings are from the energies of collinear orders, with the relaxed crystal held. 12 runs were made, in cells of up to 28 atoms. The k-meshes have 18 to 50 points.", "The Curie–Weiss temperature is much rougher than an ordering temperature, and can have the wrong sign where couplings compete.", "With the same couplings, quantum spins S would have mean-field and Curie–Weiss temperatures (S + 1)/S times as large as these classical ones.", "The remaining notes are on the crystal's structure and ground state.", "A partly filled 5f shell has several states in r²SCAN, and a calculation can end in one that is up to 0.1 eV per atom above the lowest, with another gap and another ranking of the magnetic orders.", "The ground state's moments on uranium are the spins alone, without the orbital moments that spin–orbit coupling brings. The real moments on uranium, and their order, may be quite different, or they may vanish.", "r²SCAN puts the filled 5f levels of uranium too high and the empty ones too low, so the real gap may be much wider than r²SCAN's.", "r²SCAN+rVV10 can choose the wrong magnetic order, or give one to a crystal that really has none."], "caution": "Some of these results are doubtful; see the notes after them.", "structure": {"cell": {"a": 8.518, "c": 26.406}, "sites": [["Cs", "3a", 0, 0, 0], ["Cs", "3a", 0, 0, 0.3473], ["Sr", "3a", 0, 0, 0.5072], ["U", "9b", 0.1647, 0.8353, 0.8309], ["Se", "3a", 0, 0, 0.2186], ["Se", "3a", 0, 0, 0.773], ["Se", "9b", 0.1586, 0.8414, 0.1075], ["Se", "9b", 0.1826, 0.8174, 0.5581]], "relaxed_in": "r²SCAN+rVV10", "starting_structure": "a calculated one from the Alexandria database"}, "values": {"curie_temperature_K": null}, "ground_state": {"method": "r²SCAN+rVV10", "program": "dft", "energy_above_hull_meV_per_atom": 41, "magnetic_order": "ferromagnetic", "kind_of_order_is_decided_in_this_method": false}, "notes_on_the_results": {"notes": ["Because of the f moments of U, none of the figures below is given as a value.", "They are fitted to E = −Σ J e·e over pairs of unit vectors, so a positive J favours parallel spins. There are 6 couplings, out to 9.1 Å, which take in those of longer bonds. Of the couplings, 2 are too small to tell from none, and taken as none. The fit misses the energies by 0.43 meV per spin, where those energies span 52 meV per spin. The spins are U 2.0 μB, by the orders' net moments. Spin–orbit coupling is left out, and the functional describes the f moments of U badly, so what follows may be far from the truth.", "The chief couplings in meV, each with the first atom's number of such neighbours: U–U +18.0 (2 at 4.21 Å), +18.7 (2 at 4.31 Å), +0.6 (4 at 7.38 Å), +0.6 (4 at 8.52 Å).", "All of one atom's couplings add up to: U +78.1 meV.", "In the model this order is stable against every small turn, so no spiral, canting or other order lies lower.", "In a classical Monte Carlo (UppASD) it orders at 126 K, against 302 K in mean field. In one direction its order has next to no stiffness, since its layers or chains are hardly coupled or since couplings cancel, and a lone layer or chain of such spins never quite orders. So the Monte Carlo's figure is only an estimate: the temperature at which the order spreads across the finite sample that was simulated, or across one of its layers. Whether and where the real crystal orders would depend on its anisotropy and on quantum fluctuations, which are left out. The Curie–Weiss temperature is +302 K for these classical spins.", "Magnons, by UppASD's linear spin-wave theory without anisotropy: their band is 114 meV wide, and some spins twist almost freely, at least in one direction, so no stiffness is given for the long waves.", "The remaining notes are on the crystal's structure and ground state.", "The magnetic order is undecided, since the lowest states are too close to rank with confidence."]}, "run_times": {"this_property": ["r²SCAN+rVV10 single point, 12 runs (spin-polarised): from 15 s (28 atoms, 25 k-points) to 3.5 min (28 atoms, 18 k-points) on 16 vCPUs, summing to 15 min.", "UppASD, classical Heisenberg Monte Carlo temperature scan with the model's ground state and spin waves (3 spins and 18 couplings per cell, supercells of some thousands of spins): 29 s on 16 vCPUs (AMD EPYC).", "Together these used 4.1 vCPU-hours."]}}